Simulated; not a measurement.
{"title": "Ni dissolved in Ru₂Al₃", "series": ["Guests in Ru₂Al₃, on the Al site", "Guests in Ru₂Al₃, on the Ru site", "Ni in intermetallic compounds, on a host atom's site"], "method": "Plane-wave PAW DFT in our DFT code, in a neutral periodic cell of the ideal crystal, of fixed size, at 0 K, with no zero-point energy or spin–orbit coupling. The learned potential PET-MAD-S 1.6 proposed starting structures, and gives none of the values. r²SCAN relaxed them with quicker settings: a 2×2×2 k-mesh, a smearing of 0.2 eV, coarser grids, larger cores for a host's late metals, and plane waves that fade out around 390 eV. r²SCAN's energies are single points at those structures, on a 5×5×5 mesh (interpolated from a coarser one) with that cutoff at 510 eV and a search for lower electronic and magnetic states, and are extrapolated from a smearing of 0.1 eV to none. PBEsol, RPBE and optB86b-vdW gave single points on the coarse mesh, with spin only where r²SCAN has moments and with those structures stretched to each one's own lattice, and take r²SCAN's correction for the mesh.", "definitions": "A solution energy is that of putting one guest atom in the crystal, and is positive where that costs energy. The guest comes from face-centred cubic Ni, whose atoms' moments, in μB, are 0.7 in r²SCAN, 0.6 in PBEsol, 0.7 in RPBE and 0.6 in optB86b-vdW. A removed host atom goes to a reservoir at either of two limits. Each is where the host meets that pure element (hexagonal close-packed Ru; face-centred cubic Al) or, if that comes first, where the other element's vacancies cost nothing. Each method has its own limits, which are named as in r²SCAN. These are outer bounds, which ignore antisites, the host's other compounds and any that the guest would form. A relaxation volume is by how much the defect would swell the crystal at a fixed shape (which the bulk modulus also assumes), from the cell's pressure. The strain energy is roughly what that swelling would take off the solution energy, and hasn't been taken off. A route's highest saddle includes the making of any vacancy, and so is its activation energy in equilibrium, along its easiest direction. Routes and sites that aren't listed aren't compared, and may be lower.", "known_errors": "These solution energies haven't been checked against measurements. In compounds, activation energies were on average 51% off the measured ones, and 9 of 10 were too high. That misses our mark for the values. In tests, a final mesh 1.6 times as dense moved 9 solution energies by 0.03 eV on average (0.9% of their size, and 0.06 eV at most). Cells of twice the size moved 15 solution energies by 0.05 eV on average (1.4% of their size, and 0.19 eV at most). VASP in our DFT code's place moved 9 solution energies by 0.01 eV on average (0.3% of their size, and 0.03 eV at most).", "doubts": ["Some of these results are doubtful; see the notes after them."], "host": {"name": "Ru₂Al₃", "structure": "Os₂Al₃ type", "space_group": "I4/mmm (139)", "r²SCAN lattice constants, Å": [3.077, 3.077, 14.287], "r²SCAN bulk modulus, GPa": 194, "supercell": "125 sites, at least 13.01 Å from their images", "formation energy, eV per atom": {"r²SCAN": -0.77, "PBEsol": -0.67, "RPBE": -0.67, "optB86b-vdW": -0.67}, "r²SCAN mean Bader charges, e": {"Ru": -2.96, "Al": 1.98}, "r²SCAN chemical potentials, in eV from the pure elements'": {"Ru-rich": {"Ru": 0.0, "Al": -1.28}, "Al-rich": {"Ru": -1.92, "Al": 0.0}}}, "sites": {"on the Ru site": {"solution energy, eV": {"against pure Ru": {"r²SCAN": 0.42, "PBEsol": 0.24, "RPBE": 0.31, "optB86b-vdW": 0.29}, "Ru-rich": {"r²SCAN": 0.42, "PBEsol": 0.24, "RPBE": 0.31, "optB86b-vdW": 0.29}, "Al-rich": {"r²SCAN": -1.5, "PBEsol": -1.43, "RPBE": -1.38, "optB86b-vdW": -1.38}}, "agreement": "r²SCAN, PBEsol, RPBE and optB86b-vdW put its value against pure Ru from 0.24 to 0.42 eV, a spread of 43% of r²SCAN's value.", "in r²SCAN": {"guest's nearest atoms' distances, Å": {"Al": [2.51, 2.51, 2.52, 2.52, 2.66, 2.66, 2.66, 2.67, 2.97], "Ru": [2.93, 3.03, 3.03, 3.03, 3.04]}, "guest's Bader charge, e": -1.45, "guest's Bader volume, Å³": 17.8, "guest's moment, μB": 0.0, "relaxation volume, Å³": -2.2, "those distances in the perfect crystal, Å": {"Al": [2.51, 2.51, 2.51, 2.51, 2.65, 2.65, 2.65, 2.65, 2.86], "Ru": [3.02, 3.08, 3.08, 3.08, 3.08]}, "guest's distance from the site, Å": 0.03, "largest move of a host atom, Å": 0.08, "strain energy of the fixed cell, eV": 0.0, "atoms around the guest (x y z from it, Å)": "Al 1.52 1.52 1.30; Al -1.53 1.52 1.30; Al 1.52 -1.53 1.30; Al -1.53 -1.53 1.30; Al 1.56 1.56 -1.50; Al -1.56 1.55 -1.50; Al 1.56 -1.56 -1.50; Al -1.56 -1.56 -1.50; Ru 0.00 0.00 -2.93; Al 0.00 0.00 2.97; Ru 0.00 3.03 0.03; Ru 3.03 0.00 0.03; Ru -3.03 0.00 0.03; Ru 0.00 -3.04 0.03"}}, "on the Al site": {"solution energy, eV": {"against pure Al": {"r²SCAN": 1.77, "PBEsol": 1.59, "RPBE": 1.53, "optB86b-vdW": 1.55}, "Ru-rich": {"r²SCAN": 0.49, "PBEsol": 0.47, "RPBE": 0.41, "optB86b-vdW": 0.43}, "Al-rich": {"r²SCAN": 1.77, "PBEsol": 1.59, "RPBE": 1.53, "optB86b-vdW": 1.55}}, "agreement": "r²SCAN, PBEsol, RPBE and optB86b-vdW put its value against pure Al from 1.53 to 1.77 eV, a spread of 14% of r²SCAN's value.", "in r²SCAN": {"guest's nearest atoms' distances, Å": {"Al": [2.54, 2.54, 2.54, 2.54, 2.91, 3.06, 3.06, 3.07, 3.07], "Ru": [2.57, 2.57, 2.57, 2.58, 2.88]}, "guest's Bader charge, e": -0.56, "guest's Bader volume, Å³": 13.6, "guest's moment, μB": 0.82, "relaxation volume, Å³": -3.1, "those distances in the perfect crystal, Å": {"Ru": [2.51, 2.51, 2.51, 2.51, 2.86], "Al": [2.7, 2.7, 2.7, 2.7, 2.77, 3.08, 3.08, 3.08, 3.08]}, "guest's distance from the site, Å": 0.14, "largest move of a host atom, Å": 0.16, "strain energy of the fixed cell, eV": 0.0, "atoms around the guest (x y z from it, Å)": "Al 1.47 1.47 -1.46; Al 1.47 -1.47 -1.46; Al -1.47 1.47 -1.46; Al -1.47 -1.47 -1.46; Ru 1.52 1.52 1.41; Ru -1.53 1.52 1.41; Ru 1.52 -1.53 1.41; Ru -1.53 -1.53 1.41; Ru 0.00 0.00 -2.88; Al 0.00 0.00 2.91; Al 3.06 0.00 0.15; Al 0.00 3.06 0.15; Al 0.00 -3.06 0.15; Al -3.06 0.00 0.15", "each Wyckoff site's energy over the lowest, with the quicker settings, eV": [["2a", 0.12], ["4e", 0.0]]}}}, "compared": {"Ru-rich": {"lowest of these sites": {"r²SCAN": "Ru site", "PBEsol": "Ru site", "RPBE": "Ru site", "optB86b-vdW": "Ru site"}, "each route's highest saddle over the guest on its lowest site, eV": {"by Ru vacancies": {"r²SCAN": 5.73, "PBEsol": 5.48, "RPBE": 5.16, "optB86b-vdW": 5.31}, "by Al vacancies": {"r²SCAN": 2.96, "PBEsol": 3.03, "RPBE": 2.6, "optB86b-vdW": 2.75}}, "lowest of these routes": {"r²SCAN": "by Al vacancies", "PBEsol": "by Al vacancies", "RPBE": "by Al vacancies", "optB86b-vdW": "by Al vacancies"}}, "Al-rich": {"lowest of these sites": {"r²SCAN": "Ru site", "PBEsol": "Ru site", "RPBE": "Ru site", "optB86b-vdW": "Ru site"}, "each route's highest saddle over the guest on its lowest site, eV": {"by Ru vacancies": {"PBEsol": 3.8, "RPBE": 3.48, "optB86b-vdW": 3.64}, "by Al vacancies": {"r²SCAN": 7.43, "PBEsol": 6.94, "RPBE": 6.53, "optB86b-vdW": 6.65}}, "lowest of these routes": {"r²SCAN": "by Ru vacancies", "PBEsol": "by Ru vacancies", "RPBE": "by Ru vacancies", "optB86b-vdW": "by Ru vacancies"}}}, "notes_on_the_results": {"doubts": ["The route by Ru vacancies has doubts, which its own record lists.", "The route by Al vacancies has doubts, which its own record lists."]}, "run_times": ["r²SCAN relaxation of the perfect supercell, in our DFT code (125 atoms): 48 s on 16 vCPUs (AMD EPYC).", "r²SCAN single points at the full cutoff, on the fine mesh with a search for lower electronic states, and on the coarse mesh, in our DFT code, 3 runs (125 atoms): 32 to 38 s each on one H100.", "single points in PBEsol, RPBE, optB86b-vdW, in our DFT code, 3 runs (125 atoms): 14 to 31 s each on one H100.", "relaxations of a reference crystal or molecule in each functional, in our DFT code, 8 runs (1 to 5 atoms): 6 to 80 s each on 8 vCPUs (AMD EPYC, AMD EPYC 9755, Intel Xeon).", "a search for single sites' forms with the learned potential PET-MAD-S 1.6, which only proposes structures, 2 runs (125 atoms): 141 to 222 s each on 4 vCPUs (AMD EPYC).", "r²SCAN relaxations of one site, in our DFT code, 2 runs (125 atoms): 160 to 557 s each on 8 vCPUs (AMD EPYC 9755)."]}